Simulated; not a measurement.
{"formula": "BiOCl", "space_group": "P4/nmm", "property": "point defect", "of": {"defect": "Cl vacancy"}, "method": {"name": "HSE06 supercell at one k-point, with the atoms held where r²SCAN+rVV10 left them after a search in PBEsol, and corrected for its size", "program": "VASP 6.6.1, with our DFT code for the band gap and the permittivities, and pydefect 0.10.1 for the correction", "known_error": "Seven anion vacancies' levels were 0.5 eV from measured ones on average."}, "notes": ["Charges from +1 to −3 were calculated, in a supercell of 48 atoms whose images lie 10.7 Å apart. There, at one mean-value k-point, away from Γ, VASP relaxed twelve defect structures with PBEsol, and then, with r²SCAN+rVV10, the best at each charge that the defect held. A relaxation stops, often at its first step in the second functional, once it is predicted to gain under 4 meV more in the first or 8 meV in the second, and that gain is counted. One that runs out of steps may have up to 50 meV left. The size correction (after Kumagai and Oba) uses a static permittivity of 12 to 59 by axis.", "Only the nearest neighbours are listed, so longer bonds may be left out.", "In such a compound of Bi, HSE06's gap may be too wide as well as too narrow, and the levels' depths err with it.", "The remaining notes are on the crystal's structure and ground state.", "Without spin–orbit coupling, a wide gap in r²SCAN+rVV10 of an oxide of Bi is typically within about 10% of the measured edge of absorption.", "With spin–orbit coupling a gap in r²SCAN+rVV10 is usually too narrow, so it needn't be nearer the real one than the gap without."], "caution": "Some of these results are doubtful; see the notes after them.", "values": {"host_band_gap_eV": 3.58, "stable_charges": [1, -1], "further_charges_may_be_stable": true, "transition_levels": [{"charges": "+1/-1", "above_valence_band_eV": 3.39, "below_conduction_band_eV": 0.19}]}, "structure": {"origin_choice": 2, "cell": {"a": 3.887, "c": 7.377}, "sites": [["Bi", "2c", 0.25, 0.25, 0.17], ["O", "2a", 0.75, 0.25, 0], ["Cl", "2c", 0.25, 0.25, 0.6492]], "relaxed_in": "r²SCAN+rVV10", "starting_structure": "a measured one from the Crystallography Open Database"}, "ground_state": {"method": "r²SCAN+rVV10", "program": "our DFT code", "energy_above_hull_meV_per_atom": 0, "magnetic_order": "none"}, "notes_on_the_results": {"notes": ["VASP then ran HSE06 on six of the defect's structures and on the perfect cell, with the atoms held. Those are the states that were stable in r²SCAN or might become so, and the hybrid hasn't tested any other charge. The valence-band top is the perfect cell's highest level, moved by r²SCAN's step from its k-point to the true top, and the gap of 3.6 eV is HSE06's by our DFT code. These values leave out spin–orbit coupling, which narrows the ground state's gap by 0.33 eV.", "The study in r²SCAN has these doubts. A charge more negative than −1 would be unusual for this defect, and isn't counted. Whether a charge more negative than −1 is stable isn't known, since that turns on an energy that this method can't give. The hybrid ran only on its structures, so a level beside a charge of −3 isn't settled here either.", "As the Fermi level rises through the gap, the defect's charge seems to go from +1 to −1, then −3. (+1/−1) lies 3.39 eV above the valence-band top and 0.19 eV below the conduction-band bottom. It takes more than one electron at once (negative U), and there the charge 0 lies 0.18 eV higher by a hydrogen-like estimate. (−1/−3) isn't settled, and came out 3.41 eV above the valence-band top and 0.18 eV below the conduction-band bottom. It takes more than one electron at once (negative U), and there the charge −2 lies 0.27 eV higher.", "Counting from the valence-band top, the study from r²SCAN+rVV10's energies, in the same gap, has (+1/0) at 3.31 eV; (0/−1) at 3.38 eV; (−1/−3) at 3.46 eV. That study's energy at a charge of 0 isn't plain r²SCAN's, whose self-interaction tends to spread a carrier. The trapped electron's energy is taken from its orbital, as calculated in the same structure without that carrier. Not all of that study's levels are settled.", "At a charge of +1, its 5 nearest Bi (at first 3.05 to 3.54 Å away) move about 0.05 Å outwards, its 4 nearest O (at first 3.24 Å away) move about 0.05 Å inwards, and its 4 nearest Cl (at first 3.52 Å away) move about 0.05 Å inwards. At a charge of −1, its 5 nearest Bi (at first 3.05 to 3.54 Å away) move by up to 0.8 Å inwards, its 4 nearest O (at first 3.24 Å away) move by under 0.05 Å on average, and its 4 nearest Cl (at first 3.52 Å away) move about 0.1 Å inwards. At a charge of −3, one Bi atom nearby moves 1.4 Å towards the site, and then has 2 O at 2.55 Å, 3 Cl at 2.91 to 3.26 Å and 2 Bi at 3.03 Å.", "That near the conduction-band bottom, and at so high a charge, (−1/−3) may not lie in the gap at all, given the error of the correction for the cell's size. At a charge of −3 the defect has more electrons than its kind usually holds. The extra electrons may be trapped on the host's atoms beside it, and no run shows whether they would be lower if trapped far away.", "A charge of 0 came out stable in r²SCAN, and here its energy is only an estimate, so the level that skips it may be false."]}, "run_times": {"this_property": ["Our DFT code, r²SCAN single point, 2 runs (6 atoms): 3 s (72 k-points) and 6 s (384 k-points) on 4 vCPUs (AMD EPYC).", "Our DFT code, r²SCAN single point with band energies, 4 runs (6 atoms, 72 k-points): from 4 s (bands at 10 k-points) to 7 s (bands at 51 k-points) on 4 vCPUs (AMD EPYC), summing to 22 s.", "Our DFT code, HSE06 single point with band energies (6 atoms, 75 k-points, bands at 4 k-points): 16 s on 16 vCPUs (AMD EPYC).", "Our DFT code, r²SCAN single point with band energies (6 atoms, 216 k-points, bands at 4 k-points): 6 s on 4 vCPUs (AMD EPYC).", "Our DFT code, r²SCAN DFPT Γ-point phonons, permittivity and Born charges with their ground state (6 atoms, 72 k-points, further k-points of its own for the field's response): 26 s on 4 vCPUs (AMD EPYC).", "Our DFT code, r²SCAN DFPT Γ-point phonons with their ground state (6 atoms, 300 k-points): 18 s on 16 vCPUs (AMD EPYC).", "pydefect, finite-size charge corrections, 25 runs: 2 to 4 s each on 4 vCPUs, summing to 61 s.", "Its runs, timed or not, include those on the perfect crystal, and the semilocal search for the defect's structures."]}}